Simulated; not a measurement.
{"formula": "BiSc3Te2", "space_group": "Immm", "property": "relaxed structure and formation energy", "method": {"name": "r²SCAN+rVV10", "program": "our DFT code", "known_error": "On compounds with a large volume per atom in our tests, it missed measured formation enthalpies by 0.06 eV per atom and volumes by 1.7% on average. Its competing phases and elements may have used one too. Put on one zero, their energies agreed within 0.13 meV per atom in nine of ten, but about one magnetic run in fifty ended in another state."}, "notes": ["A learned potential took the relaxation's first steps, and DFT finished it. No distortion of lower symmetry was looked for, except any that an order of spins or orbitals brings, so the crystal may be unstable against one.", "The values with spin–orbit coupling rest on a further run, with no atom moved. All the others leave it out. In our tests on six compounds, our DFT code and VASP differed by 0.01 eV per atom on average in the coupling's effect on the formation energy.", "The hull is built from a list of measured and predicted phases of these elements, in the same method. Most of those were relaxed by a learned potential and then loosely by DFT, which in a few left the potential's cell as it was.", "In our tests the cohesive energies of 22 transition metals missed by 0.4 eV per atom on average, and a compound carries its elements' errors in proportion.", "Without spin–orbit coupling, which lowers free atoms of Tl, Pb, Bi and Po, the cohesive energy is too high.", "The states at the Fermi level are averaged over about 0.1 eV.", "A label such as Sc1 counts that element's sites, in the structure's order.", "Our list of phases has no other structure of this formula, so none was compared."], "structure": {"cell": {"a": 4.172, "b": 5.901, "c": 12.519}, "sites": [["Bi", "2a", 0, 0, 0], ["Sc", "2d", 0.5, 0, 0.5], ["Sc", "4j", 0.5, 0, 0.1669], ["Te", "4i", 0, 0, 0.3334]], "relaxed_in": "r²SCAN+rVV10", "before_relaxation": {"source": "a calculated one from the Alexandria database", "space_group": "Immm", "cell": {"a": 4.193, "b": 5.94, "c": 12.611}, "sites": [["Bi", "2a", 0, 0, 0], ["Sc", "2d", 0.5, 0, 0.5], ["Sc", "4j", 0.5, 0, 0.1679], ["Te", "4i", 0, 0, 0.3339]]}}, "values": {"formation_energy_eV_per_atom": -1.157, "energy_above_hull_meV_per_atom": 49, "cohesive_energy_eV_per_atom": 4.52, "band_gap_eV": 0.0, "states_at_fermi_level_per_eV_per_atom": 0.62, "unenhanced_sommerfeld_coefficient_mJ_per_K2_per_mol_of_atoms": 1.45, "density_g_per_cm3": 6.45, "volume_Å3_per_atom": 25.69, "magnetic_order": "none", "formation_energy_with_spin_orbit_eV_per_atom": -1.143, "band_gap_with_spin_orbit_eV": 0.0, "states_at_fermi_level_with_spin_orbit_per_eV_per_atom": 0.62, "dimensions_of_bonding": 3, "is_polar": false, "nearest_neighbours_Å": {"Bi–Sc": 2.95, "Sc–Te": 2.95}, "neighbours": {"Bi": "6 Sc at 2.95 Å [octahedron]", "Sc1": "4 Te at 2.95 Å and 2 Bi at 2.95 Å [ScTe₄, flat, with angles of 90 and 180°]", "Sc2": "4 Te at 2.95 Å and 2 Bi at 2.95 Å [ScTe₄, with angles of 90 and 180°]", "Te": "6 Sc at 2.95 Å [TeSc₆ octahedron]"}, "lowest_mixture_of_other_formulas": [{"formula": "Sc2BiTe", "space_group": "Pbcm", "share_of_atoms": 0.667, "formation_energy_eV_per_atom": -1.129, "structure_is_from": "OQMD"}, {"formula": "ScTe", "space_group": "P6_3/mmc", "share_of_atoms": 0.333, "formation_energy_eV_per_atom": -1.363, "structure_is_from": "the Materials Project"}], "energy_above_that_mixture_meV_per_atom": 49}, "notes_on_the_results": {"notes": ["The formation energy is relative to rhombohedral Bi, hcp Sc (ferromagnetic in r²SCAN+rVV10, unlike the real metal; the moments lower it by about 40 meV per atom) and trigonal Te.", "No lower state came from starting with parallel or opposed spins."]}, "run_times": {"relaxation_and_ground_state": ["The learned potential PET-MAD, first guess at the structure, which DFT may not use (6 atoms): 11 s on 4 vCPUs (AMD EPYC).", "Our DFT code, r²SCAN+rVV10 single point, 9 runs (6 atoms): from 8 s (192 k-points, light settings) to 16 s (192 k-points, spin-polarised, light settings) on 4 vCPUs (AMD EPYC), summing to 1.8 min.", "Our DFT code, r²SCAN+rVV10 single point, 3 runs (12 atoms, spin-polarised, light settings): from 6 s (96 k-points) to 10 s (120 k-points) on 16 vCPUs (AMD EPYC), summing to 25 s.", "Our DFT code, r²SCAN+rVV10 relaxation (6 atoms, 243 k-points, 4 steps): 8 s on 16 vCPUs (AMD EPYC).", "Our DFT code, r²SCAN+rVV10 single point with band energies (6 atoms, 320 k-points, bands at 249 k-points): 9 s on 16 vCPUs (AMD EPYC).", "Our DFT code, r²SCAN+rVV10 single point with density of states (6 atoms, 135 k-points, 1,080-point k-mesh for the density of states): 13 s on 16 vCPUs (AMD EPYC).", "Our DFT code, r²SCAN+rVV10+SOC single point with density of states (6 atoms, 135 k-points, 1,080-point k-mesh for the density of states): 18 s on 16 vCPUs (AMD EPYC).", "Together these used 27 vCPU-minutes."]}}